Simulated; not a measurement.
{"formula": "Sn2SiS4", "space_group": "P2_1/c", "property": "lattice thermal conductivity", "of": {"temperature_K": 300}, "method": {"name": "the phonons' Boltzmann equation with three-phonon, four-phonon and isotope scattering, and wave-like tunnelling between branches, on forces from r²SCAN+rVV10", "program": "The DFT code, phono3py 4.13 and FourPhonon 1.3, with our own scripts for the force constants", "known_error": "Our test against measurement left out runs that failed such a check."}, "notes": ["The crystal is taken as perfectly ordered, and any mixing of its elements on one kind of site, as in a solid solution, would usually lower the conductivity, and greatly if their masses differ widely.", "An element's sites are numbered in the order in which the structure lists them.", "Wavevectors q are in the reciprocal axes of the conventional cell.", "The values leave out spin–orbit coupling.", "The remaining notes are on the crystal's structure and ground state.", "The gap in r²SCAN+rVV10 is typically 20 to 30% too narrow, by our tests."], "caution": "Some of these results are doubtful; see the notes after them.", "structure": {"cell": {"a": 8.238, "b": 8.309, "c": 11.225, "beta": 117.19}, "sites": [["Sn", "4e", 0.0059, 0.2409, 0.3932], ["Sn", "4e", 0.4503, 0.1519, 0.6955], ["Si", "4e", 0.2946, 0.7152, 0.48], ["S", "4e", 0.0652, 0.6313, 0.9139], ["S", "4e", 0.2469, 0.5364, 0.599], ["S", "4e", 0.3037, 0.6199, 0.3058], ["S", "4e", 0.4516, 0.1792, 0.3961]], "relaxed_in": "r²SCAN+rVV10", "starting_structure": "a calculated one from the Materials Project"}, "values": {"conductivity_W_per_m_K": null}, "ground_state": {"method": "r²SCAN+rVV10", "program": "dft", "energy_above_hull_meV_per_atom": 6, "magnetic_order": "none"}, "notes_on_the_results": {"notes": ["The conductivity isn't settled, since much of the heat would pass by tunnelling between modes, which this method overestimates in a crystal of weakly bound layers, chains or molecules.", "The solution itself came to 0.57 W/(m K), as a mean over directions. That and the figures below may be far off, and count as no values. The force constants were fitted to the forces in 70 randomly displaced supercells, with Born charges found by perturbation theory with r²SCAN.", "By direction, the solution came to 0.50 W/(m K) along a, 0.49 along b and 0.75 along c, and its principal values are 0.47, 0.49 and 0.75. The lowest lies 7° from the normal to b and c. The lowest isn't settled, since much of it is tunnelling between modes, which this method overestimates across weakly bound layers or chains. The middle principal value, 0.49, may be too high, since 33% of it is tunnelling between modes, which this method overestimates across weakly bound chains or molecules.", "The heat capacity is 1.51 MJ/(m³ K). In displacements as large as classical thermal motion's, the cubic forces are 18% of the harmonic ones. The strongest bonds set that figure, which says little of a loosely held atom. Over all the modes, most of which carry little heat, the phonons' widths are on average 5.1% of their frequencies. Four-phonon collisions make 20% of the scattering of those that carry the heat.", "Half of the heat is carried by phonons below 24 cm⁻¹, and nine tenths below 170, in a spectrum that reaches 560 and whose widest gap runs from 396 to 491. Half is carried by free paths of over 8.7 nm, in modes that hold 0.58% of the heat capacity. Half is carried by phonons that are faster than 1.5 km/s, and half by those that live longer than 5.9 ps. These medians follow whichever modes still carry the heat, so more scattering can raise them.", "By frequency, in steps of 50 cm⁻¹ from zero, the shares of the heat are 72, 14, 3, 4, 2 and 2%, with 4% above 300. By branch, counted from the lowest at each wavevector, the first 6 carry 20, 22, 16, 3, 3 and 3%, and the other 78 together 33%.", "These are the 8 modes with the largest shares of the heat on this mesh of 245 wavevectors, each with its number of equivalent wavevectors, its frequency, speed and lifetime, and their joint share: branch 3 at q = (0, 0, 1/5), ×2, 24 cm⁻¹, 3.4 km/s, 17 ps, 5.0%; branch 2 at q = (1/7, 0, −1/5), ×2, 14 cm⁻¹, 1.9 km/s, 33 ps, 3.2%; branch 1 at q = (0, 1/7, 0), ×2, 10 cm⁻¹, 1.8 km/s, 39 ps, 2.9%; branch 3 at q = (1/7, 0, 0), ×2, 19 cm⁻¹, 2.7 km/s, 15 ps, 2.7%; branch 3 at q = (0, 1/7, 0), ×2, 16 cm⁻¹, 2.7 km/s, 15 ps, 2.5%; branch 2 at q = (0, 0, 1/5), ×2, 13 cm⁻¹, 1.8 km/s, 30 ps, 2.4%; branch 1 at q = (1/7, 0, 0), ×2, 12 cm⁻¹, 1.8 km/s, 32 ps, 2.4%; branch 3 at q = (1/7, 0, −1/5), ×2, 23 cm⁻¹, 3.3 km/s, 8.2 ps, 2.3%. The modes nearest Γ also stand for the longer waves that the mesh misses, so their shares, and those of the lowest frequencies, depend on the mesh. The four-phonon rates are sampled at random, so the lifetime and share of a mode that is scattered mostly that way can be far off.", "It would be 20% higher without four-phonon scattering, 1% higher with one isotope of each element, and the same by relaxation times, which treat every collision as resisting the flow. Tunnelling between modes gives 35% of it, or 0.20 W/(m K), which is left out of the shares of the heat above. Our own correction for the longest sound waves, which phono3py's mesh samples poorly, gives 11% of the conductivity. In grains of 100 nm, whose walls scatter every phonon, it is 0.51 W/(m K), or 89% as much. That includes 0.20 W/(m K) of tunnelling, which was calculated again with the walls' scattering added to the modes' widths. Of the heat in those grains, tunnelling aside, half is carried below 31 cm⁻¹ and nine tenths below 189, and the lowest three branches carry 51%. Tunnelling isn't calculated again for the mean values without four-phonon scattering and with one isotope of each element, but is held at 0.20 W/(m K).", "By the fitted force constants, the lowest optical mode at Γ is 26 cm⁻¹, moving the atoms mostly along b, with 86% of its kinetic energy on Sn (47% on Sn1 and 39% on Sn2) and 14% on S; and the lowest mode of the waves that double the cell, at q = (0, 0, 1/2), is 24 cm⁻¹, with 73% of its kinetic energy on Sn (58% on Sn1 and 15% on Sn2) and 24% on S (12% on S1). Under 40 cm⁻¹ the fit can be off by tens of cm⁻¹, and can hide a weak instability. A mode can be low because its atoms are heavy, so these shares needn't show which atom is held most loosely.", "At 300 K its phonons are strongly damped. Heat then also shifts their frequencies, which is left out, and can change the value by a third or more.", "A separate calculation of its harmonic spectrum, by frozen waves, found no imaginary mode at its own wavevectors."]}, "run_times": {"this_property": ["Drawing of randomly displaced supercells: 2 s on 4 vCPUs (AMD EPYC).", "r²SCAN+rVV10 single point, 74 runs: from 12 s (112 atoms, 2 k-points) to 60 s (140 atoms, 2×2×2 k-mesh) on 16 vCPUs (AMD EPYC), summing to 29 min.", "r²SCAN DFPT permittivity and Born charges with their ground state (28 atoms, 24 k-points, further k-points of its own for the field's response): 48 s on 16 vCPUs (AMD EPYC).", "phono3py and FourPhonon, phonon Boltzmann transport with three-phonon scattering and randomly sampled four-phonon processes, after a fit of force constants to given forces (28 atoms, 245 three-phonon q-points): 15 min on 16 vCPUs (AMD EPYC).", "Together these used 12 vCPU-hours."]}}